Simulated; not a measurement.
{"formula": "Ba2MgNbO6", "space_group": "Fm-3m", "property": "relaxed structure and formation energy", "method": {"name": "r²SCAN", "program": "dft", "known_error": "On oxides and halides in our tests, it missed measured formation enthalpies by 0.07 eV per atom and volumes by 1% on average. Its competing phases and elements may have used any of our builds. Put on one zero, their energies agreed within 0.13 meV per atom in nine of ten, but about one magnetic run in fifty ended in another state."}, "notes": ["A learned potential took the relaxation's first steps, and DFT finished it. No distortion of lower symmetry was looked for, except any that an order of spins or orbitals brings, so the crystal may be unstable against one.", "The hull is built from a list of measured and predicted phases of these elements, in the same method. Most of those were relaxed by a learned potential and then loosely by DFT, which in a few left the potential's cell as it was.", "In our tests the cohesive energies of 22 transition metals missed by 0.4 eV per atom on average, and a compound carries its elements' errors in proportion.", "The states at the Fermi level are averaged over about 0.1 eV.", "The formation energy is relative to bcc Ba, hcp Mg, bcc Nb and O₂ molecules.", "Our list of phases has no other structure of this formula, so none was compared.", "r²SCAN can give a metal moments that are too large, or that the real one lacks, and can choose the wrong order."], "caution": "Some of these results are doubtful; see the notes after them.", "values": {"formation_energy_eV_per_atom": -2.941, "energy_above_hull_meV_per_atom": 81, "cohesive_energy_eV_per_atom": 5.87, "band_gap_eV": 0.0, "states_at_fermi_level_per_eV_per_atom": 0.46, "unenhanced_sommerfeld_coefficient_mJ_per_K2_per_mol_of_atoms": 1.07, "density_g_per_cm3": 5.88, "volume_Å3_per_atom": 13.77, "magnetic_order": "ferromagnetic", "kind_of_order_is_decided_in_this_method": true, "net_moment_μB_per_formula_unit": 1.0, "dimensions_of_bonding": 3, "is_polar": false, "nearest_neighbours_Å": {"Nb–O": 1.99, "Mg–O": 2.11, "Ba–O": 2.9}, "neighbours": {"Ba": "12 O at 2.90 Å [BaO₁₂ cuboctahedron]", "Mg": "6 O at 2.11 Å [MgO₆ octahedron]", "Nb": "6 O at 1.99 Å [NbO₆ octahedron]", "O": "1 Nb at 1.99 Å, 1 Mg at 2.11 Å and 4 Ba at 2.90 Å"}, "shortest_distances_of_other_pairs_Å": {"Ba–Mg": 3.55, "Ba–Nb": 3.55}, "lowest_mixture_of_other_formulas": [{"formula": "Ba3MgNb2O9", "space_group": "P-3m1", "share_of_atoms": 0.75, "formation_energy_eV_per_atom": -3.215, "structure_is_from": "the Materials Project"}, {"formula": "BaO2", "space_group": "I4/mmm", "share_of_atoms": 0.15, "formation_energy_eV_per_atom": -2.087, "structure_is_from": "the Materials Project"}, {"formula": "MgO", "space_group": "Fm-3m", "share_of_atoms": 0.1, "formation_energy_eV_per_atom": -2.973, "structure_is_from": "the Materials Project"}], "energy_above_that_mixture_meV_per_atom": 81}, "structure": {"cell": {"a": 8.198}, "sites": [["Ba", "8c", 0.25, 0.25, 0.25], ["Mg", "4a", 0, 0, 0], ["Nb", "4b", 0.5, 0.5, 0.5], ["O", "24e", 0.257, 0, 0]], "relaxed_in": "r²SCAN", "before_relaxation": {"source": "a calculated one from the Alexandria database", "space_group": "Fm-3m", "cell": {"a": 8.302}, "sites": [["Ba", "8c", 0.25, 0.25, 0.25], ["Mg", "4a", 0, 0, 0], ["Nb", "4b", 0.5, 0.5, 0.5], ["O", "24e", 0.2562, 0, 0]]}}, "notes_on_the_results": {"notes": ["Through its 12 O, Ba shares faces with 6 Ba, 4 Mg and 4 Nb, and corners with 12 Ba. Through its 6 O, Mg shares faces with 8 Ba, and corners with 6 Nb. Through its 6 O, Nb shares faces with 8 Ba, and corners with 6 Mg.", "The crystal's carriers and moments are those of holes in its anions' p bands. A functional without exact exchange spreads such holes too far, and so can a hybrid on the same symmetric structure. A real crystal would probably trap them, on single anions or in bonds between two, and not be a magnetic metal."]}, "run_times": {"relaxation_and_ground_state": ["The learned potential PET-MAD, first guess at the structure, which DFT may not use (10 atoms): 12 s on 4 vCPUs (AMD EPYC).", "r²SCAN single point, 12 runs: from 7 s (10 atoms, 4×4×4 k-mesh, spin-polarised) to 37 s (20 atoms, 64 k-points, spin-polarised, light settings) on 4 vCPUs (AMD EPYC), summing to 3.1 min.", "r²SCAN relaxation (10 atoms, 7×7×7 k-mesh, spin-polarised, 4 steps): 8 s on 16 vCPUs (AMD EPYC).", "r²SCAN single point with band energies (10 atoms, 9×9×9 k-mesh, bands at 72 k-points, spin-polarised): 11 s on 16 vCPUs (AMD EPYC).", "r²SCAN single point with band energies (10 atoms, 9×9×9 k-mesh, bands at 11 k-points, spin-polarised): 18 s on 4 vCPUs (AMD EPYC).", "Together these used 20 vCPU-minutes."]}}